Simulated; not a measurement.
{"formula": "Cu3PS4", "space_group": "I-42m", "property": "relaxed structure and formation energy", "method": {"name": "r²SCAN", "program": "dft", "known_error": "On compounds other than oxides and halides in our tests, it missed measured formation enthalpies by 0.06 eV per atom and volumes by 1.6% on average. Its competing phases and elements may have used any of our builds. Put on one zero, their energies agreed within 0.13 meV per atom in nine of ten, but about one magnetic run in fifty ended in another state."}, "notes": ["A learned potential took the relaxation's first steps, and DFT finished it. No distortion of lower symmetry was looked for, except any that an order of spins or orbitals brings, so the crystal may be unstable against one.", "The hull is built from a list of measured and predicted phases of these elements, in the same method. Most of those were relaxed by a learned potential and then loosely by DFT, which in a few left the potential's cell as it was.", "In our tests the cohesive energies of 22 transition metals missed by 0.4 eV per atom on average, and a compound carries its elements' errors in proportion.", "A label such as Cu1 counts that element's sites, in the structure's order.", "The formation energy is relative to fcc Cu, black P (measured enthalpies usually start from red P or else from white P, which lies higher) and orthorhombic S₈.", "r²SCAN puts Cu's and Ag's filled d levels too high, so such a compound's gap is typically 0.6 to 1.1 eV too narrow, and can close."], "values": {"formation_energy_eV_per_atom": -0.365, "energy_above_hull_meV_per_atom": 6, "cohesive_energy_eV_per_atom": 3.73, "band_gap_eV": 1.26, "gap_is_direct": false, "least_direct_gap_eV": 1.36, "density_g_per_cm3": 4.23, "volume_Å3_per_atom": 17.16, "magnetic_order": "none", "dimensions_of_bonding": 3, "is_polar": false, "nearest_neighbours_Å": {"P–S": 2.09, "Cu–S": 2.27}, "neighbours": {"Cu1": "4 S at 2.31 Å [CuS₄ tetrahedron, angles 106 to 116°]", "Cu2": "4 S at 2.27 Å [CuS₄ tetrahedron]", "P": "4 S at 2.09 Å", "S": "1 P at 2.09 Å and 3 Cu (2 at 2.27 and 1 at 2.31 Å)"}, "shortest_distances_of_other_pairs_Å": {"Cu–Cu": 3.64}, "lowest_mixture_of_other_formulas": [{"formula": "Cu2PS4", "space_group": "I-42m", "share_of_atoms": 0.438, "formation_energy_eV_per_atom": -0.325, "structure_is_from": "Alexandria"}, {"formula": "CuS", "space_group": "R-3m", "share_of_atoms": 0.375, "formation_energy_eV_per_atom": -0.293, "structure_is_from": "our own calculations"}, {"formula": "CuPS", "space_group": "Pnma", "share_of_atoms": 0.188, "formation_energy_eV_per_atom": -0.297, "structure_is_by_analogy": true}], "energy_above_that_mixture_meV_per_atom": -58}, "measured": ["Measured on Cu3PS4 (Pmn21): volume 17.52 Å³/atom (diffraction)."], "structure": {"cell": {"a": 5.188, "c": 10.201}, "sites": [["Cu", "2a", 0, 0, 0], ["Cu", "4d", 0, 0.5, 0.25], ["P", "2b", 0, 0, 0.5], ["S", "8i", 0.232, 0.232, 0.3805]], "relaxed_in": "r²SCAN", "before_relaxation": {"source": "a calculated one from the Open Quantum Materials Database", "space_group": "I-42m", "cell": {"a": 5.215, "c": 10.274}, "sites": [["Cu", "2a", 0, 0, 0], ["Cu", "4d", 0, 0.5, 0.25], ["P", "2b", 0, 0, 0.5], ["S", "8i", 0.2317, 0.2317, 0.3804]]}}, "notes_on_the_results": {"notes": ["Through its 4 S, each Cu shares corners with 8 Cu (Cu–S–Cu 105 to 108°) and 4 P. Through its 4 S, P shares corners with 12 Cu.", "The crystal lies 6 meV per atom above another structure of this formula, a measured one (COD 8104123) in space group Pmn2_1. That structure has a formation energy of −0.372 eV per atom and 17.2 Å³ per atom, and is listed with 16 atoms in its primitive cell. On its own mesh of k-points, that structure's gap is 1.4 eV in r²SCAN.", "The CuS in the mixture lies 8 meV per atom below a measured form, which is in space group P6_3/mmc (COD 9009723).", "The relaxed crystal is itself among the listed phases, one built by analogy with a form of Cu₃SbS₄.", "No moments survive from a start with parallel spins.", "The band gap is indirect, from Γ to the zone-boundary point k = (0.5, 0.5, 0). The least direct gap lies at the zone-boundary point k = (0.5, 0.5, 0). Here k is in the reciprocal axes of the conventional cell."]}, "run_times": {"relaxation_and_ground_state": ["The learned potential PET-MAD, first guess at the structure, which DFT may not use (8 atoms): 10 s on 4 vCPUs (Intel Xeon).", "r²SCAN single point, 2 runs (8 atoms): 7 s (75 k-points, spin-polarised) and 7 s (245 k-points) on 4 vCPUs (AMD EPYC).", "r²SCAN relaxation (8 atoms, 75 k-points, 4 steps): 7 s on 4 vCPUs (AMD EPYC).", "r²SCAN single point with band energies, 2 runs (8 atoms, 75 k-points): 5 s (bands at 11 k-points) and 9 s (bands at 56 k-points) on 4 vCPUs (AMD EPYC).", "Together these used 3.0 vCPU-minutes."]}}